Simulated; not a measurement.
{"formula": "Sc6AuGa5", "space_group": "Cmmm", "property": "orbital make-up of the electronic states", "method": {"name": "r²SCAN, with Löwdin's projections of the states", "program": "our DFT code", "known_error": "In our tests on 61 crystals, our DFT code and VASP agreed within 0.05 eV on a centre and 1 point on a share nine times in ten, but another choice of orbitals often changes a share by 10 to 60% of itself, and typically moves a centre by 0.1 eV, or by 0.3 for an early metal's d and 0.7 for a metal's p."}, "notes": ["Our DFT code projects the states on free atoms' orbitals, made orthogonal by Löwdin's method, and our own script averages over energy, so counts and shares are approximate.", "A shell's centre is the mean energy of the middle 80% of its filled states, over all its element's atoms, and its marks are the means around their 10% and 90% points. Its count includes its share of the bonds, so a formally empty shell has one too.", "Energies are from the Fermi level, and states are counted down to −12 eV, or −17 for Sc 3d, Ga 4s and Ga 4p. A shell may have gaps between its marks, so its centre is a mean and needn't be a level. Weight in a distant band can pull a mark far out, and the centre too.", "Densities of states are of both spins, and are converged to about 5%, except beside narrow peaks and in dips. Those at the Fermi level are averaged over about 0.1 eV, so beside a steep edge they take in its tail.", "The rest of the states lies in shells that aren't named, such as most elements' outer s, or in no orbital, as between the atoms. Most metals' empty p shells aren't projected on, so their neighbours' counts and shares take in part of that weight.", "The d shell of Sc is wide enough to take in part of the neighbours' states, so its weight in the filled states and at the Fermi level can be too high.", "These states are calculated without spin–orbit coupling, which would split Au 5d."], "values": {"filled_shells": {"Sc 3d": {"electrons_per_atom": 1.9, "centre_eV": -2.08, "lower_mark_eV": -5.9, "upper_mark_eV": -0.2}, "Au 5d": {"electrons_per_atom": 9.6, "centre_eV": -5.21, "lower_mark_eV": -5.6, "upper_mark_eV": -4.2}, "Ga 4s": {"electrons_per_atom": 1.3, "centre_eV": -6.72, "lower_mark_eV": -8.5, "upper_mark_eV": -3.3}, "Ga 4p": {"electrons_per_atom": 2.5, "centre_eV": -2.66, "lower_mark_eV": -6.2, "upper_mark_eV": -0.8}}, "states_at_the_fermi_level_per_eV_per_atom": 0.58, "mean_states_per_eV_per_atom_in_ranges_from_the_fermi_level": {"−1.5 to 0 eV": 0.48, "−0.3 to 0 eV": 0.56, "0 to 0.3 eV": 0.66, "0 to 1.5 eV": 1.07}, "shares_at_the_fermi_level_percent": {"Sc 3d": 74, "Ga 4p": 16, "Au 5d": 4, "Ga 4s": 2, "the rest": 5}, "states_at_the_fermi_level_per_eV_per_atom_of_its_element": {"Sc 3d": 0.85, "Au 5d": 0.27, "Ga 4s": 0.032, "Ga 4p": 0.22}}, "structure": {"cell": {"a": 4.726, "b": 14.188, "c": 6.758}, "sites": [["Sc", "4k", 0, 0, 0.2527], ["Sc", "8n", 0, 0.3329, 0.2505], ["Au", "2b", 0.5, 0, 0], ["Ga", "2c", 0.5, 0, 0.5], ["Ga", "4i", 0, 0.1646, 0], ["Ga", "4j", 0, 0.1671, 0.5]], "relaxed_in": "r²SCAN", "starting_structure": "a calculated one from the Alexandria database"}, "ground_state": {"method": "r²SCAN", "program": "our DFT code", "energy_above_hull_meV_per_atom": 48, "magnetic_order": "none"}, "notes_on_the_results": {"notes": ["Within 1.5 eV of the Fermi level the density of states, per eV and atom and averaged over about 0.1 eV, is highest (1.43) at +1.05 eV. Within 1.5 eV of the Fermi level it is lowest (0.43) at −1.25 eV."]}, "run_times": {"this_property": ["Our DFT code, r²SCAN single point with density of states (12 atoms, 384 k-points, 2,250-point k-mesh for the density of states): 65 s on 16 vCPUs (AMD EPYC)."]}}